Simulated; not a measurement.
{"formula": "CsCrH4", "space_group": "C2/m", "property": "relaxed structure and formation energy", "method": {"name": "r²SCAN", "program": "dft", "known_error": "On compounds other than oxides and halides in our tests, it missed measured formation enthalpies by 0.06 eV per atom and volumes by 1.6% on average. Its competing phases and elements may have used any of our builds. Put on one zero, their energies agreed within 0.13 meV per atom in nine of ten, but about one magnetic run in fifty ended in another state."}, "notes": ["A learned potential took the relaxation's first steps, and DFT finished it. No distortion of lower symmetry was looked for, except any that an order of spins or orbitals brings, so the crystal may be unstable against one.", "The hull is built from a list of measured and predicted phases of these elements, in the same method. Most of those were relaxed by a learned potential and then loosely by DFT, which in a few left the potential's cell as it was.", "In our tests the cohesive energies of 22 transition metals missed by 0.4 eV per atom on average, and a compound carries its elements' errors in proportion.", "The formation energy leaves out zero-point energy, which matters with so much hydrogen.", "A label such as H1 counts that element's sites, in the structure's order.", "The formation energy is relative to bcc Cs, antiferromagnetic bcc Cr and H₂ molecules.", "Our list of phases has no other structure of this formula, so none was compared.", "r²SCAN can choose the wrong magnetic order, or give one to a crystal that really has none."], "caution": "Some of these results are doubtful; see the notes after them.", "structure": {"cell": {"a": 12.503, "b": 6.419, "c": 4.801, "beta": 104.6}, "sites": [["Cs", "4i", 0.1807, 0, 0.1477], ["Cr", "4i", 0.4651, 0, 0.7116], ["H", "4g", 0, 0.3191, 0], ["H", "4i", 0.3353, 0, 0.7388], ["H", "8j", 0.0854, 0.3365, 0.5694]], "relaxed_in": "r²SCAN", "before_relaxation": {"source": "a calculated one from the Alexandria database", "space_group": "C2/m", "cell": {"a": 11.831, "b": 6.466, "c": 4.583, "beta": 99.14}, "sites": [["Cs", "4i", 0.1788, 0, 0.1978], ["Cr", "4i", 0.4797, 0, 0.7419], ["H", "4g", 0, 0.3035, 0], ["H", "4i", 0.3417, 0, 0.7668], ["H", "8j", 0.0762, 0.3473, 0.5756]]}}, "values": {"formation_energy_eV_per_atom": -0.127, "energy_above_hull_meV_per_atom": 32, "cohesive_energy_eV_per_atom": 2.38, "band_gap_eV": 1.5, "gap_is_direct": false, "least_direct_gap_eV": 1.69, "density_g_per_cm3": 3.37, "volume_Å3_per_atom": 15.54, "magnetic_order": "antiferromagnetic", "kind_of_order_is_decided_in_this_method": true, "net_moment_μB_per_formula_unit": 0.0, "dimensions_of_bonding": 3, "is_polar": false, "nearest_neighbours_Å": {"Cr–H": 1.66, "Cs–H": 3.0}, "neighbours": {"Cs": "12 H at 3.00 to 3.48 Å", "Cr": "7 H (5 at 1.66 to 1.78 and 2 at 2.09 Å)", "H1": "2 Cr at 1.78 Å (98° apart) and 2 Cs at 3.00 Å", "H2": "1 Cr at 1.66 Å and 4 Cs (1 at 3.00, 1 at 3.08 and 2 at 3.27 Å)", "H3": "2 Cr at 1.70 and 2.09 Å (78° apart) and 3 Cs (1 at 3.08, 1 at 3.38 and 1 at 3.48 Å)"}, "shortest_distances_of_other_pairs_Å": {"Cr–Cr": 2.41, "Cs–Cr": 3.83}, "lowest_mixture_of_other_formulas": [{"formula": "Cs3CrH6", "space_group": "Fm-3m", "share_of_atoms": 0.556, "formation_energy_eV_per_atom": -0.284, "structure_is_from": "Alexandria"}, {"formula": "CrH2", "space_group": "I4/mmm", "share_of_atoms": 0.333, "formation_energy_eV_per_atom": -0.004, "structure_is_from": "the Materials Project"}, {"formula": "H2", "share_of_atoms": 0.111}], "energy_above_that_mixture_meV_per_atom": 32}, "notes_on_the_results": {"notes": ["Through its 7 H, Cr shares a face with 1 Cr, and an edge with 1 Cr. That count leaves out Cs.", "The band gap is indirect, from the zone-boundary point k = (0, 0, 0.5) to Γ. The least direct gap lies at the zone-boundary point k = (1, 0, −0.5). Here k is in the reciprocal axes of the conventional cell.", "Without a U, the gap in r²SCAN of a compound with moments on an open d shell can be several times too narrow."]}, "run_times": {"relaxation_and_ground_state": ["The learned potential PET-OMat, first guess at the structure, which DFT may not use (12 atoms): 9 s on 4 vCPUs (AMD EPYC).", "r²SCAN single point, 8 runs (12 atoms): from 9 s (64 k-points, spin-polarised, light settings) to 17 s (72 k-points, spin-polarised, light settings) on 4 vCPUs (Intel Xeon), summing to 90 s.", "r²SCAN single point, 33 runs (spin-polarised): from 5 s (24 atoms, 32 k-points, light settings) to 34 s (12 atoms, 256 k-points, light settings) on 16 vCPUs, summing to 6.4 min.", "r²SCAN relaxation, 9 runs (spin-polarised): from 11 s (24 atoms, 60 k-points, 2 steps) to 34 s (24 atoms, 60 k-points, 9 steps) on 16 vCPUs (Intel Xeon), summing to 3.4 min.", "r²SCAN single point with band energies, 2 runs (12 atoms, 192 k-points, spin-polarised): 20 s (bands at 32 k-points) and 23 s (bands at 108 k-points) on 16 vCPUs (Intel Xeon).", "Together these used 2.9 vCPU-hours."]}}